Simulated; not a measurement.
{"compound": "Fe(C5H5)2", "formula": "C10H10Fe", "g_per_mol": 186.0, "ligands_with_charges_guessed_from_their_bond_lengths": {"C5H5": "c1cc[cH-]c1, bound by 5 C"}, "crystal": "The start is a measured structure (Brock and Fu, 1997, doi:10.1107/S0108768197005132; COD 2101932). As it's used here, it's in P2_1/c and is made of molecules, with 2 C10H10Fe in a primitive cell.", "method": "Plane-wave PAW DFT in VASP 6.6.1, at 520 eV, without spin–orbit coupling. rev-vdW-DF2 relaxed the crystal, with its cell and in its starting symmetry unless a mode at Γ proved clearly unstable, and the free molecule. r²SCAN-D4, r²SCAN+rVV10 and, in all but the dearest crystals, PBE0-D4 are single points on those structures. The compound is taken to stay this crystal and to evaporate whole: melting, other crystal forms, the loss of a ligand and decomposition weren't calculated, so a value doesn't show that it can be sublimed. Each molecule is in a cube that keeps it over 9 Å from its images, with a dipole correction. The crystal's k-mesh is 3×2×2 for its energies, in a primitive cell of 5.7×8.0×8.2 Å. PBE0's exact exchange is cut off at 7 Å in both phases. No larger or smaller molecule was tried in the vapour. Every method shares rev-vdW-DF2's harmonic vibrations. The crystal has no thermal expansion or disorder, which overstates the entropy of sublimation and the pressure. The gas is ideal, with one conformer and any mirror image. Above its melting point the real pressure is the liquid's, which is lower. The vibrations come from finite differences, of 0.015 Å in the gas and 0.015 Å in the crystal, in a cell of 168 atoms at one k-point, with Phonopy and no dipole–dipole correction. Imaginary modes count as real, and none as under 8 cm⁻¹. By our own approximation, each group that can turn has a weak further spring, so that its entropy tends to a free rotor's and doesn't grow without limit.", "known_errors": ["In a check against measurements, rev-vdW-DF2 met our marks for enthalpies and temperatures, but missed our mark for changes between like compounds. They're mostly halides, carbonyls, cyclopentadienyls and β-diketonates, with no amide or alkoxide. Some vibrations, single points and gases' shapes were redone after its first scores.", "On 69 measured crystals the enthalpy's mean error was 13% in rev-vdW-DF2, 13% in r²SCAN-D4, 19% in r²SCAN+rVV10 and 11% in PBE0-D4, with biases of +8%, +3%, +17% and +3%. Part of that is the measurements', as two of one compound differ by 13% on average, in the 39 that have several. In rev-vdW-DF2 the change between 92 like pairs was off by 14 kJ/mol (81% of its mean size), with the right sign in 40 of the 53 changes of 10 kJ/mol or more.", "On 29, the kelvins at which a measured pressure is reached were off by 8%, 12%, 8% and 12%, in that order of methods, and the pressures by a mean 1.0, 1.6, 1.0 and 1.7 powers of ten. For the 16 metal-organics, hypothetical packings included, log10 of the calculated pressure over the measured one averaged +1.2, +1.9, +0.1 and +2.4, and 9 M(acac)3's entropies of sublimation were 12 to 20% too high, which r²SCAN+rVV10's high enthalpies offset.", "Hypothetical packings were off by 24% in 25 enthalpies and 15% in 6 temperatures, in rev-vdW-DF2. The worst temperature, ZrBr4's, was off by -44%.", "A second DFT program, our DFT code, repeated 44 early crystals' static energies on the same structures. It differed by a mean 1.5% in r²SCAN+rVV10, but was always lower in rev-vdW-DF2: by 4 to 7% for compounds with carbon, and by up to 18% for halides.", "In small crystals, 680 eV (six tested) or finer grids (five) moved the static energies by 0.6% at most. Another 3 Å on the least vacuum and the mesh's least repeat (eleven) moved them by up to 0.3%, or 2% in SbI3. A larger cell for the vibrations moved six crystals' entropies by up to 1.6%, and their lowest optical modes by up to 7%, but in 39 whose first cell had forces of over 0.04 eV/Å it moved the entropy by up to 6%, and in 17 of those a low mode by 10 to 58%. ", "For a random 30 early molecules of over 35 atoms, a longer search of the gas's shapes, from another seed, gained at most 0.6 kJ/mol (0.3% of the static energy). "], "spin": {"net_unpaired_electrons": "0", "about": "No other spin of the crystal's own molecule was calculated."}, "sublimation": [{"change": "Fe(C5H5)2, crystal → Fe(C5H5)2, gas", "static_energy_kJ_per_mol": {"rev-vdW-DF2": 77.9, "r²SCAN-D4": 70.2, "r²SCAN+rVV10": 81.7, "PBE0-D4": 70.8, "range": "11.5 kJ/mol, 15% of their mean size"}, "enthalpy_at_298_K_kJ_per_mol": {"rev-vdW-DF2": 72.7, "r²SCAN-D4": 65.0, "r²SCAN+rVV10": 76.4, "PBE0-D4": 65.6, "range": "11.4 kJ/mol, 16% of their mean size"}, "entropy_at_298_K_and_1_bar_J_per_mol_K": 170, "zero_point_change_kJ_per_mol": -3.0}], "vapour_pressure_over_the_crystal": {"°C": [0, 25, 50, 100], "log10_Pa": {"rev-vdW-DF2": [0.0], "r²SCAN-D4": [1.5, 2.5, 3.4, 4.8], "r²SCAN+rVV10": [-0.7, 0.5, 1.5, 3.2], "PBE0-D4": [1.4, 2.4, 3.3, 4.7]}, "K_at_which_it_is_133_Pa_(1_Torr)": {"rev-vdW-DF2": 323, "r²SCAN-D4": 289, "r²SCAN+rVV10": 339, "PBE0-D4": 291, "range": "50 K, 16% of their mean size"}}, "parts_of_the_first_static_energy_kJ_per_mol": {"parting_the_rigid_molecules_in_rev-vdW-DF2": 82.3, "their_relaxing_in_the_gas_in_rev-vdW-DF2": -4.4, "the_D4_term_of_r²SCAN-D4": 46.7, "the_D4_term_of_PBE0-D4": 78.7}, "in_rev-vdW-DF2": {"mean_bonds_Å": {"measured": {"Fe–C": 2.023}, "relaxed_crystal": {"Fe–C": 2.039}, "gas": {"Fe–C": 2.033}}, "crystal": {"density_g_per_cm3": 1.643, "short_contacts_between_molecules_Å": {"C···H": 2.74, "H···H": 2.3, "C···C": 3.5}, "lowest_optical_modes_at_Γ_cm-1": "41 43 68 68 71 79 89 90 92 97 103 178", "space_group": "P2_1/c", "hall_symbol": "-P 2ybc", "cell_Å_and_degrees": [5.713, 7.984, 10.006, 90.0, 124.546, 90.0], "fractional_sites": "Fe 0.0000 0.5000 0.5000; C 0.7958 0.3255 0.5475; C 0.9266 0.4497 0.6732; C 0.0139 0.2487 0.5388; C 0.2256 0.4493 0.7426; C 0.2796 0.3254 0.6595; H 0.5696 0.2979 0.4689; H 0.8183 0.5337 0.7072; H 0.9830 0.1533 0.4523; H 0.3831 0.5314 0.8392; H 0.4858 0.2972 0.6824"}, "gas": {"Fe(C5H5)2": {"search": "The learned potential OrbMol-v2 relaxed 16 shaken starts, with any groups turned, and no other isomer tried. DFT relaxed the shape that it has in the crystal's start, and the potential's lowest. They ended within 0.3 kJ/mol. One ring was then turned halfway to its next atom and it was relaxed again, which lowered it by 4.1 kJ/mol.", "ligand_atoms_at_bonding_distance": "Fe has 10 C", "dipole_D": 0.0, "symmetry_within_0.3_Å": {"symmetry_number": 10}, "lowest_modes_cm-1": "47 163 163 315 383 383 495 507 507 578 578 580", "structure_Å": "Fe 0.000 0.000 0.000; C -1.433 0.268 1.417; C -1.582 -1.009 0.783; C -1.528 1.279 0.405; C -1.769 -0.787 -0.621; C -1.736 0.627 -0.854; C 1.450 -0.938 -1.073; C 1.484 0.476 -1.306; C 1.637 -1.160 0.331; C 1.691 1.128 -0.047; C 1.786 0.117 0.965; H -1.255 0.439 2.477; H -1.537 -1.977 1.277; H -1.435 2.351 0.562; H -1.891 -1.558 -1.379; H -1.827 1.117 -1.821; H 1.287 -1.707 -1.826; H 1.351 0.969 -2.267; H 1.641 -2.126 0.830; H 1.743 2.202 0.116; H 1.923 0.290 2.030"}}}, "run_times": ["r²SCAN single point on a molecule, to choose its spin, in VASP (21 atoms): 56 s on 16 vCPUs (AMD EPYC).", "rev-vdW-DF2 relaxation of a crystal and its cell in VASP (42 atoms): 218 s on 16 vCPUs (AMD EPYC).", "rev-vdW-DF2 force constants of a crystal by finite differences in VASP (168 atoms): 4,238 s on 16 vCPUs (AMD EPYC).", "phonons and free energies from the force constants, in Phonopy (42 atoms): 4 s on 4 vCPUs (AMD EPYC).", "single points on a crystal, up to r²SCAN+rVV10, in VASP (42 atoms): 136 s on 16 vCPUs (AMD EPYC).", "single points on a crystal, up to PBE0, in VASP (42 atoms): 828 s on 16 vCPUs (AMD EPYC).", "rev-vdW-DF2 single point on a molecule in its crystal's shape, in VASP (21 atoms): 94 s on 16 vCPUs (AMD EPYC).", "a search of a molecule's shapes, with the learned potential OrbMol-v2 (21 atoms): 35 s on 8 vCPUs (AMD EPYC).", "rev-vdW-DF2 relaxation of a molecule in VASP, 3 runs (21 atoms): 160 to 788 s each on 16 vCPUs (AMD EPYC).", "rev-vdW-DF2 force constants of a molecule by finite differences in VASP (21 atoms): 764 s on 16 vCPUs (AMD EPYC).", "single points on a molecule, up to r²SCAN+rVV10, in VASP (21 atoms): 160 s on 16 vCPUs (AMD EPYC).", "single points on a molecule, up to PBE0, in VASP (21 atoms): 117 s on 16 vCPUs (AMD EPYC)."]}